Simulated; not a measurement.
{"formula": "Ba2CeNiO5", "space_group": "Cmc2_1", "property": "electric field gradients and quadrupole couplings", "method": {"name": "r²SCAN+U (U = 1 eV on Ce and 2.4 eV on Ni)", "program": "our DFT code", "known_error": "In our tests on 74 crystals, none a known magnet or with a U, 83 quadrupole couplings lay typically 10% from the measured ones, but small ones can be far off, and in four salts with nearly degenerate d orbitals Fe's Mössbauer splittings were mostly 1.6 to 3 times too large."}, "notes": ["The gradients are for atoms at rest. Vzz is the tensor's principal value of largest size. A coupling is the size of eQVzz/h, for the isotope's tabulated quadrupole moment Q (Stone, IAEA, INDC(NDS)-0833, 2021). A site's number counts its element's sites in the structure's order.", "Spin–orbit coupling is left out, which can move the gradients at and beside Ce. In our tests it moved some heavy elements' by next to nothing, and Bi's in Bi₂Se₃ by over half.", "The gradient at Ni is less sure than the known error says. In our repeats of gradients over 0.3 × 10²¹ V/m² that passed our other checks, our DFT code's and VASP's sizes differed by over a quarter at 17 of 48 sites of Ni and 12 of 44 of Ir, against 4% of all others.", "The gradients are those of the magnetic state, whose order, uneven filling of the orbitals or slight distortion can give a site a gradient or an asymmetry that the structure's symmetry forbids. Where it makes a site's atoms differ, the largest is given. An NQR line leaves out the hyperfine field of that order, which would split it.", "The remaining notes are on the crystal's structure and ground state.", "In our tests on oxides of divalent Mn or Ni, the gap in r²SCAN with a U was mostly too narrow, by up to 1.8 eV.", "r²SCAN+U can choose the wrong magnetic order, or give one to a crystal that really has none."], "caution": "Some of these results are doubtful; see the notes after them.", "values": {"sites": {"Ba1": {"Vzz_1e21_V_per_m2": -13.1, "asymmetry": 0.3, "isotope": "137Ba", "quadrupole_coupling_size_MHz": 75.0, "highest_NQR_line_MHz": 38.0}, "Ba2": {"Vzz_1e21_V_per_m2": 10.1, "asymmetry": 0.18, "isotope": "137Ba", "quadrupole_coupling_size_MHz": 57.9, "highest_NQR_line_MHz": 29.1}, "Ce": {"Vzz_1e21_V_per_m2": null}, "Ni": {"Vzz_1e21_V_per_m2": 8.26, "asymmetry": 0.48, "isotope": "61Ni", "quadrupole_coupling_size_MHz": 32.4, "highest_NQR_line_MHz": 16.8}, "O1": {"Vzz_1e21_V_per_m2": 4.06, "asymmetry": 0.89, "Vzz_axis": "along a", "isotope": "17O", "quadrupole_coupling_size_MHz": 2.51, "highest_NQR_line_MHz": 0.677}, "O2": {"Vzz_1e21_V_per_m2": -0.57, "asymmetry": 0.06, "Vzz_axis": "at 82° to its shortest bond (to Ce)", "isotope": "17O", "quadrupole_coupling_size_MHz": 0.352, "highest_NQR_line_MHz": 0.105}, "O3": {"Vzz_1e21_V_per_m2": 3.17, "asymmetry": 0.08, "Vzz_axis": "towards a neighbouring Ni", "isotope": "17O", "quadrupole_coupling_size_MHz": 1.96, "highest_NQR_line_MHz": 0.588}, "O4": {"Vzz_1e21_V_per_m2": 0.68, "asymmetry": 0.26, "Vzz_axis": "at 77° to its shortest bond (to Ce)", "isotope": "17O", "quadrupole_coupling_size_MHz": 0.42, "highest_NQR_line_MHz": 0.124}, "O5": {"Vzz_1e21_V_per_m2": 6.23, "asymmetry": 0.21, "Vzz_axis": "towards a neighbouring Ni", "isotope": "17O", "quadrupole_coupling_size_MHz": 3.86, "highest_NQR_line_MHz": 1.15}}}, "structure": {"cell": {"a": 3.648, "b": 14.733, "c": 11.193}, "sites": [["Ba", "4a", 0, 0.1016, 0], ["Ba", "4a", 0, 0.1281, 0.3587], ["Ce", "4a", 0, 0.1997, 0.6602], ["Ni", "4a", 0, 0.4549, 0.2428], ["O", "4a", 0, 0.0422, 0.6773], ["O", "4a", 0, 0.2913, 0.0352], ["O", "4a", 0, 0.3185, 0.2884], ["O", "4a", 0, 0.3428, 0.6783], ["O", "4a", 0, 0.5048, 0.4016]], "relaxed_in": "r²SCAN+U (U = 1 eV on Ce and 2.4 eV on Ni)", "starting_structure": "a calculated one from the Alexandria database"}, "ground_state": {"method": "r²SCAN+U", "program": "our DFT code", "energy_above_hull_meV_per_atom": 99, "magnetic_order": "antiferromagnetic"}, "notes_on_the_results": {"notes": ["In 10²¹ V/m², Vzz comes out as +24.7 (asymmetry 0.26) at Ce. That isn't given as a value, since the f shell may be partly filled, and this calculation can't be relied on for which of its orbitals are filled.", "By Löwdin's projections, O1's p orbital along the axis of Vzz holds 1.67 electrons, and the two across it 1.69 each on average; O3's p orbital along the axis of Vzz holds 1.63 electrons, and the two across it 1.65 each on average; O5's p orbital along the axis of Vzz holds 1.62 electrons, and the two across it 1.71 each on average. These counts move charge from anions to cations, so they compare only between sites with like neighbours, and to about 0.03 electron. In our tests an imbalance of under 0.2 electron followed the gradient poorly.", "Where the asymmetry is near 1, Vzz's sign and axis say little.", "The remaining notes are on the crystal's structure and ground state.", "The electrons with a U may settle in several states, and this is the lowest that a search found in this cell."]}, "run_times": {"this_property": ["Our DFT code, r²SCAN+U single point with electric field gradients (36 atoms, 72 k-points, spin-polarised): 2.7 min on 16 vCPUs (Intel Xeon).", "Our DFT code, r²SCAN+U single point (36 atoms, 72 k-points, spin-polarised): 2.6 min on 16 vCPUs (Intel Xeon).", "Together these used 85 vCPU-minutes."]}}